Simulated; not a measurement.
{"formula": "La3AgSiS7", "space_group": "P6_3", "property": "Seebeck coefficient against doping and temperature", "of": {"carriers": "electrons"}, "method": {"name": "Boltzmann equation at a constant relaxation time, on r²SCAN's bands with spin–orbit coupling", "program": "The DFT code and BoltzTraP2 26.3.1", "known_error": "In our only tests with gaps over 1 eV in r²SCAN, on three oxides and TiCoSb, whose gaps reach 2.2 eV, it fell short of all 14 measured coefficients, typically by a third. Our checks add no k-points between the lines that a note describes, so a value can occasionally be off by several times what they show, above all where many bands cross near an edge, as in a supercell."}, "notes": ["Each mass is that of one parabolic band with as many electrons and the same conductivity or Seebeck coefficient.", "The values without an axis are for grains of all orientations side by side.", "While one sign of carrier conducts, the coefficient depends on how the relaxation time changes with energy, and not on its length. The second set of values has scattering in proportion to the density of states, which in doped crystals missed measurements by more, nearly always falling short, and sometimes had the wrong sign.", "The highest power factor is sought among the dopings of 10¹⁷ to 10²¹ per cm³ that give the coefficient the carriers' own sign, and leave the Fermi level within 0.5 eV of the gap.", "Doping only moves the Fermi level in the static crystal's bands, which is crude at 10²¹ per cm³. Phonon drag and polarons are left out, and whether the crystal can be so doped or so heated isn't calculated.", "The remaining notes are on the crystal's structure and ground state.", "r²SCAN puts Cu's and Ag's filled d levels too high, so such a compound's gap is typically 0.6 to 1.1 eV too narrow, and can close."], "structure": {"cell": {"a": 10.497, "c": 5.817}, "sites": [["Ag", "2a", 0, 0, 0], ["La", "6c", 0.121, 0.3596, 0.0363], ["Si", "2b", "1/3", "2/3", 0.6251], ["S", "2b", "1/3", "2/3", 0.2638], ["S", "6c", 0.0868, 0.2637, 0.5243], ["S", "6c", 0.1194, 0.5935, 0.7659]], "relaxed_in": "r²SCAN", "starting_structure": "a measured one from the Crystallography Open Database"}, "values": {"net_doping_per_cm3": [1e+18, 1e+19, 1e+20, 1e+21], "seebeck_coefficient_microvolt_per_K": {"300 K": [-570, -372, -179, -17], "600 K": [-628, -430, -232, -37], "900 K": [-656, -458, -258, -58]}, "seebeck_coefficient_with_scattering_by_density_of_states_microvolt_per_K": {"300 K": [-544, -348, -168, -22], "600 K": [-626, -428, -233, -47], "900 K": [-659, -461, -263, -61]}, "seebeck_coefficient_by_axis_microvolt_per_K": {"a": {"300 K": [-558, -360, -167, 3], "600 K": [-611, -413, -214, -3], "900 K": [-634, -435, -235, -23]}, "c": {"300 K": [-579, -381, -187, -23], "600 K": [-638, -440, -241, -48], "900 K": [-667, -468, -269, -69]}}, "conductivity_over_relaxation_time_1e18_per_ohm_m_s": {"300 K": [0.023, 0.23, 2.2, 16], "600 K": [0.021, 0.21, 2.0, 16], "900 K": [0.019, 0.19, 1.9, 14]}, "conductivity_over_relaxation_time_by_axis_1e18_per_ohm_m_s": {"a": {"300 K": [0.014, 0.14, 1.3, 6.4], "600 K": [0.011, 0.11, 1.1, 5.7], "900 K": [0.0094, 0.093, 0.9, 5.1]}, "c": {"300 K": [0.041, 0.41, 4.1, 36], "600 K": [0.04, 0.4, 3.9, 35], "900 K": [0.038, 0.38, 3.8, 33]}}, "fermi_level_above_the_conduction_band_bottom_eV": {"300 K": [-0.11, -0.05, 0.02, 0.23], "600 K": [-0.27, -0.15, -0.02, 0.23], "900 K": [-0.44, -0.26, -0.07, 0.23]}, "conductivity_mass_in_electron_masses": {"300 K": [1.2, 1.2, 1.3, 1.7], "600 K": [1.4, 1.4, 1.4, 1.8], "900 K": [1.5, 1.5, 1.5, 1.9]}, "seebeck_mass_in_electron_masses": {"300 K": [1.8, 1.8, 1.7, 0.55], "600 K": [1.4, 1.4, 1.4, 0.62], "900 K": [1.2, 1.2, 1.1, 0.66]}, "highest_power_factor_over_relaxation_time_1e10_W_per_m_K2_s": {"300 K": 7.1, "600 K": 12, "900 K": 14}, "doping_at_that_power_factor_per_cm3": {"300 K": 1e+20, "600 K": 2e+20, "900 K": 2e+20}, "seebeck_coefficient_at_that_power_factor_microvolt_per_K": {"300 K": -167, "600 K": -178, "900 K": -184}, "gap_of_these_bands_eV": 2.24}, "ground_state": {"method": "r²SCAN", "program": "dft", "energy_above_hull_meV_per_atom": 0, "magnetic_order": "none"}, "notes_on_the_results": {"notes": ["The bands have a gap of 2.24 eV, against a gap of 2.26 eV without spin–orbit coupling. r²SCAN puts empty f bands too low and filled ones too high, so these results would be unreliable if the narrow f bands of La lay near a band edge, which this calculation doesn't tell.", "Within 0.3 eV of their bottom, the conduction bands have minima at K (2 valleys). Valleys with a barrier of under 15 meV between them count as one. Where two bands cross, the interpolation can make the crossing look like a valley.", "The sums count the calculated bands' states within 1.2 eV of the band edges, with BoltzTraP2's limit on the Fermi function's argument (fd._FD_XMAX) set to 60. For the second set, our script finds the mean squared velocity at each energy in bins of 0.005 meV, on up to eight randomly shifted k-meshes.", "BoltzTraP2 interpolated the bands from 292 k-points that symmetry leaves distinct, and misses further points near the edges by about 2 meV. The crystal's lattice planes lie up to 9.1 Å apart, so each k-point near a band edge was put on a line of 16 across the zone, at right angles to those planes. As a check, the sums were repeated with lines of half as many, with other random shifts. That changes the given tables of Seebeck coefficients and conductivities by 1% or less, with a coefficient's size taken as at least 86 μV/K and at most 500."]}, "run_times": {"this_property": ["r²SCAN+SOC single point with band energies, 2 runs (24 atoms, 36 k-points): 55 s (bands at 16 k-points) and 2.5 min (bands at 79 k-points) on 16 vCPUs (AMD EPYC).", "r²SCAN+SOC single point with band energies, 2 runs (24 atoms, 36 k-points): 7.3 min (bands at 119 k-points) and 19 min (bands at 120 k-points) on 16 vCPUs (Intel Xeon).", "BoltzTraP2, band interpolation and Boltzmann transport, 2 runs (24 atoms, 60 bands): 38 s (92 irreducible k-points) and 45 s (292 irreducible k-points) on 4 vCPUs (AMD EPYC).", "BoltzTraP2, band interpolation and search for valleys (24 atoms, 60 bands, 59 irreducible k-points): 2 s on 4 vCPUs (AMD EPYC).", "Together these used 7.9 vCPU-hours."]}}